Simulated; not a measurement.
{"formula": "V5Mn4Fe", "space_group": "P4/mmm", "property": "magnetocrystalline anisotropy and orbital moments", "method": {"name": "r²SCAN with spin–orbit coupling, in the projected form, by second variation, summed by tetrahedra", "program": "dft", "known_error": "On 20 ferromagnetic metals in our tests, given their measured structures and orders, it had the measured easy direction for 16 and the anisotropy constant within a factor of two for 10, but another order can reverse its sign. r²SCAN has no unique form for spins that can tilt. On 60 random magnets with small cells, in the DFT code but with smearing, older PAW data and coarser k-meshes, the spin–orbit part in its multicollinear form, which we trust less, differed from the projected form's by a median of 21%, and had the other sign for 6. In the projected form, second variation came within 10% of self-consistent runs for 56 of the 58 of those that had both."}, "notes": ["The anisotropy is for 0 K, and includes the dipolar energy. We haven't tested the orbital moments against measurements.", "The remaining notes are on the crystal's structure and ground state.", "r²SCAN puts the magnetic metals Cr, Fe and Co too low in energy beside many of their compounds, so one that has been made can seem unstable, most of all where that element is among its competing phases.", "r²SCAN can give a metal moments that are too large, or that the real one lacks, and can choose the wrong order.", "r²SCAN's large moments on V made several metals' volumes over 5% too large in our tests."], "structure": {"cell": {"a": 2.973, "c": 14.997}, "sites": [["V", "1a", 0, 0, 0], ["V", "2g", 0, 0, 0.2003], ["V", "2g", 0, 0, 0.4017], ["Mn", "2h", 0.5, 0.5, 0.0998], ["Mn", "2h", 0.5, 0.5, 0.2993], ["Fe", "1d", 0.5, 0.5, 0.5]], "relaxed_in": "r²SCAN", "starting_structure": "a calculated one from the Open Quantum Materials Database"}, "values": {"anisotropy_constant_MJ_per_m3": 0.15, "anisotropy_energy_meV_per_magnetic_atom": 0.013, "easy_axis": "c", "direction_is_clear_of_the_k_point_error": true, "spin_magnetisation_T": 0.14, "orbital_moments_μB": {"spins along c": {"V1": -0.025, "V2": -0.025, "V3": -0.028, "Mn1": 0.01, "Mn2": 0.01, "Fe": 0.042}, "spins along a": {"V1": -0.025, "V2": -0.025, "V3": -0.027, "Mn1": 0.01, "Mn2": 0.011, "Fe": 0.041}}}, "ground_state": {"method": "r²SCAN", "program": "dft", "energy_above_hull_meV_per_atom": 6, "magnetic_order": "ferrimagnetic"}, "notes_on_the_results": {"notes": ["In the calculated order, spins are opposed in all of the Fe–V3 pairs at 2.57 Å and in all of the Mn2–V2 pairs at 2.57 Å. An element's sites are numbered as they come in the structure. The real crystal's pattern can be another.", "Spin–orbit coupling is added to the collinear state by second variation. In r²SCAN the spin moments within atomic spheres are V1 −2.02, V2 −2.00, V3 −1.86, Mn1 2.69, Mn2 2.82, Fe 2.61 μB. The magnetic atoms are taken to be those of V1, V2, V3, Mn1, Mn2 and Fe.", "The easy axis is c. Spins at right angles to it, along a, cost 0.0125 meV per magnetic atom more, so K = 0.151 MJ/m³, to within about 0.007 from the k-points and how they are summed.", "In meV per magnetic atom, the energy along a less that along c is made of +0.0146 from spin–orbit coupling in second variation with smearing, +0.0004 from removing the smearing and −0.0025 from the dipolar fields between the atoms (without a sample's shape). Half the change in each element's spin–orbit energy is V +0.0006, Mn +0.0066, Fe +0.0073. That splits what two elements cause together equally between them, and would add up to the first part if second order were exact.", "Orbital moments are means over a site's atoms, projected on orthogonalised (Löwdin) atomic orbitals, in second variation, and positive where parallel to the atom's spin.", "The anisotropy field 2|K|/M would be 2.74 T and the hardness 3.14, but no field, magnetic hardness or energy product is given as a value where μ₀M is under 0.2 T.", "The dipolar part is summed over the spin density of the run without spin–orbit coupling. It leaves out each atom's field on itself, taking an atom to be all the points that lie nearest to it. With touching spheres as the atoms, it would be −0.0026 meV per magnetic atom, in place of −0.0025.", "In its projected form, r²SCAN sees the spin density only along the direction that is being tested, so a tilt of the spins away from that direction has no exchange field.", "The finest k-mesh has 4,056 points. The directions' energies are summed on it by tetrahedra, which have no smearing but converge more slowly with the k-mesh. The density, the spin and orbital moments and the elements' shares have a Gaussian smearing of 0.1 eV. The PAW data and the cutoff, of 561 eV, are the defaults of the DFT code."]}, "run_times": {"this_property": ["r²SCAN single point (10 atoms, 507 k-points, spin-polarised): 26 s on 4 vCPUs (Intel Xeon).", "NumPy and SciPy, dipolar sum over the spin density: 5 s on 4 vCPUs (Intel Xeon).", "r²SCAN single point with force-theorem magnetic anisotropy, continued from the converged state (10 atoms, 507 k-points, 4,056-point k-mesh for the non-self-consistent bands, spin-polarised): 6.1 min on 4 vCPUs (Intel Xeon).", "Together these used 27 vCPU-minutes."]}}